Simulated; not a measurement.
{"formula": "LiNi2Ge", "space_group": "Fm-3m", "property": "relaxed structure and formation energy", "method": {"name": "r²SCAN", "program": "dft", "known_error": "On alloys and other crystals with few anions or none in our tests, it missed measured formation enthalpies by 0.05 eV per atom and volumes by 1.5% on average. Its competing phases and elements may have used one too. Put on one zero, their energies agreed within 0.13 meV per atom in nine of ten, but about one magnetic run in fifty ended in another state."}, "notes": ["A learned potential took the relaxation's first steps, and DFT finished it. No distortion of lower symmetry was looked for, except any that an order of spins or orbitals brings, so the crystal may be unstable against one.", "The hull is built from a list of measured and predicted phases of these elements, in the same method. Most of those were relaxed by a learned potential and then loosely by DFT, which in a few left the potential's cell as it was.", "In our tests the cohesive energies of 22 transition metals missed by 0.4 eV per atom on average, and a compound carries its elements' errors in proportion.", "The states at the Fermi level are averaged over about 0.1 eV.", "The formation energy is relative to bcc Li, ferromagnetic fcc Ni and diamond Ge.", "Our list of phases has no other structure of this formula, so none was compared."], "structure": {"cell": {"a": 5.617}, "sites": [["Li", "4a", 0, 0, 0], ["Ni", "8c", 0.25, 0.25, 0.25], ["Ge", "4b", 0.5, 0.5, 0.5]], "relaxed_in": "r²SCAN", "before_relaxation": {"source": "a calculated one from the Materials Project", "space_group": "Fm-3m", "cell": {"a": 5.612}, "sites": [["Li", "4a", 0, 0, 0], ["Ni", "8c", 0.25, 0.25, 0.25], ["Ge", "4b", 0.5, 0.5, 0.5]]}}, "values": {"formation_energy_eV_per_atom": -0.324, "energy_above_hull_meV_per_atom": 6, "cohesive_energy_eV_per_atom": 4.01, "band_gap_eV": 0.0, "states_at_fermi_level_per_eV_per_atom": 0.59, "unenhanced_sommerfeld_coefficient_mJ_per_K2_per_mol_of_atoms": 1.39, "density_g_per_cm3": 7.38, "volume_Å3_per_atom": 11.07, "magnetic_order": "none", "dimensions_of_bonding": 3, "is_polar": false, "nearest_neighbours_Å": {"Li–Ni": 2.43, "Ni–Ge": 2.43}, "neighbours": {"Li": "8 Ni at 2.43 Å and 6 Ge at 2.81 Å", "Ni": "4 Li at 2.43 Å, 4 Ge at 2.43 Å and 6 Ni at 2.81 Å", "Ge": "8 Ni at 2.43 Å and 6 Li at 2.81 Å"}, "shortest_distances_of_other_pairs_Å": {"Li–Li": 3.97, "Ge–Ge": 3.97}, "lowest_mixture_of_other_formulas": [{"formula": "Li6Ni16Ge7", "space_group": "Fm-3m", "share_of_atoms": 0.806, "formation_energy_eV_per_atom": -0.314, "structure_is_by_analogy": true}, {"formula": "Li3Ni2Ge2", "space_group": "R-3m", "share_of_atoms": 0.194, "formation_energy_eV_per_atom": -0.399, "structure_is_from": "Alexandria"}], "energy_above_that_mixture_meV_per_atom": 6}, "notes_on_the_results": {"notes": ["The relaxed crystal is itself among the listed phases, one from the Materials Project, and the Materials Project or the COD lists a sample in its space group.", "No lower state came from starting with parallel or opposed spins."]}, "run_times": {"relaxation_and_ground_state": ["r²SCAN single point, 11 runs: from 4 s (4 atoms, 9×9×9 k-mesh, light settings) to 13 s (8 atoms, 512 k-points, spin-polarised, light settings) on 4 vCPUs (AMD EPYC), summing to 81 s.", "r²SCAN relaxation, 2 runs (4 atoms): 8 s (1,024 k-points, 6 steps) and 12 s (17×17×17 k-mesh, 5 steps) on 4 vCPUs (AMD EPYC).", "r²SCAN single point with band energies (4 atoms, 1,024 k-points, bands at 177 k-points): 9 s on 4 vCPUs (AMD EPYC).", "Together these used 7.3 vCPU-minutes."]}}